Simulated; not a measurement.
{"conductor": "MoSi2 (C11b)", "grain_boundary": "asymmetric 88° boundary (9 2 -1)/(-4 3 -19)", "series": ["Asymmetric high-angle grain boundaries in MoSi2 (C11b)"], "method_of_the_energies": "Plane-wave PAW DFT in our DFT code, at 0 K, without vibrations or spin–orbit coupling. The periodic cell has 276 atoms, and two boundaries about 16 Å apart, which an inversion makes alike. r²SCAN relaxed its atoms (to 0.015 eV/Å, on a coarser mesh, and without the program's test for saddles) and its third vector. The energies are single points on a mesh of 18 k-points in the whole zone, in a single layer along the normal, with a Gaussian smearing of 0.15 eV extrapolated to none, and with the search for lower electronic states on. Those in PBEsol and RPBE are on r²SCAN's structures, scaled evenly to each method's own bulk volume. The plane waves fade out smoothly around 450 eV in r²SCAN, 450 eV in PBEsol and 450 eV in RPBE. The boundary's energy is the excess over the perfect crystal, strained as each grain is, on the same k-points in the plane, so that much of their error cancels.", "method_of_the_resistance": "Landauer transmission at zero bias between two semi-infinite perfect crystals, from plane-wave PAW DFT in our DFT code, in r²SCAN, PBEsol and LAK (the meta-GGA of Lebeda, Aschebrock and Kümmel), all on one structure. The junction's potential comes from a slab of 485 atoms, with about 20 Å or more of each crystal, k-points that span 38 Å or more, a Gaussian smearing of 0.1 eV and no search for lower electronic states. Each crystal's potential comes from a bulk run of its own. The plane waves fade out smoothly around 450 eV in r²SCAN, 300 eV in PBEsol and 570 eV in LAK. The conductance per area, G, is averaged over the electrons' energies at 300 K, with the atoms at rest, and is summed over 110 inequivalent k-points in r²SCAN, on a fixed mesh of 18×12. With G₁ and G₂ the perfect crystals' ballistic conductances, the specific resistance is 1/G − (1/G₁ + 1/G₂)/2, a formula that takes the arriving electrons' directions to be randomised. 1 fΩ m² is 10⁻¹⁵ Ω m². The junction is one boundary of the periodic cell, cut midway to the next on each side, and not relaxed again. The program's second, refined self-consistent run was left out.", "structure_found_by": "Learned potentials only proposed the structures. 4 independent searches, and one more from their best, made 9,221 trials on the learned PET-MAD-XS, many with annealing, that varied the grains' slide and the boundary's number of atoms, and exchanged unlike atoms, at the crystal's own composition. The learned PET-MAD ranked the best, and another learned potential annealed the lowest again. r²SCAN relaxed 18 candidates, and this is the lowest that ended soundly, as the relaxation's mesh ranked them. No larger repeat was tried, and the search kept the boundary to a layer about 10 Å thick.", "tests": "These tests began from our usual meshes, which have a single layer of k-points along the normal. We tested one randomly drawn high-angle boundary in each of nine conductors, in r²SCAN. Grains about 1.7 times as thick changed the energy by at most 3%. Outside MoSi2, they changed the resistance by 4% in Cu and by under 2% in the rest. In six, 18 Å of each crystal in place of 11, and a finer sum over k-points, each changed the resistance by under 1%. MoSi2's changed by 7% with a longer slab and by 2% with a finer sum. Searches twice as long, from other seeds, changed the energy by at most 1.9% for eight boundaries in elemental metals and eight in compounds, but two of their resistances by 5 and 9%. For one boundary each in CoAl, RhAl, IrAl, NiSi and NiSi2, 22 Å of each crystal in place of 15 changed the resistance by at most 0.4%, though a crystal's potential had strayed by up to 0.5 eV. On 15 ordered grain boundaries in 11 conductors, 25 Å of each crystal in the slab changed the resistance by at most 0.5%. As a second code, SIESTA with TBtrans repeated 21 of our smaller general boundaries and faults in PBEsol, on the same structures and by the same formula. Of those, 9 had guests, and all were drawn at random. Our DFT code's whole resistance differed from SIESTA's by a median 0.9%, and by at most 19%.", "lab_check": "We found no usable measurement of the resistance of a boundary or fault in such a compound. On elemental metals' clean boundaries this method missed its lab check, as in earlier studies, since real polycrystals resisted up to several times as much. These energies haven't been compared with measurements.", "geometry": {"chosen": "At random, from the boundaries with unlike planes on the two sides that fit a small periodic cell, are turned by over 15° and lie over 10° from a symmetric one. It stands for a general boundary, but isn't a draw from a real film's.", "lower grain": {"plane": "(9 2 -1)", "along_x": "[1 -5 -1]"}, "upper grain": {"plane": "(-4 3 -19)", "along_x": "[1 -5 -1]"}, "disorientation_deg": 88, "that_smallest_equivalent_rotation's_axis_from_the_boundary's_normal_deg": 48, "largest_strain_of_either_grain_in_the_plane_percent": 0.16, "r²SCAN_lattice_constants_A": [3.202, 3.202, 7.818]}, "doubts": ["Some of these results are doubtful; see the notes after them."], "energy_J_m2": {"r²SCAN": 2.22, "PBEsol": 2.24, "RPBE": 2.01}, "resistance": {"r²SCAN": {"specific_resistance_fOhm_m2": 22.6, "conductance_per_fOhm_m2": 0.03255, "perfect_crystal's_ballistic_conductance_per_fOhm_m2": {"lower grain": 0.111, "upper grain": 0.137}, "percent_of_channels_reflected": {"lower grain": 70.7, "upper grain": 76.2}, "percent_that_must_reflect_for_want_of_a_channel_at_the_same_wavevector_of_this_cell": {"lower grain": 7.0, "upper grain": 24.0}, "change_in_the_resistance_on_every_other_k_point_percent": -4.6}, "PBEsol": {"specific_resistance_fOhm_m2": 19.7, "conductance_per_fOhm_m2": 0.03685, "perfect_crystal's_ballistic_conductance_per_fOhm_m2": {"lower grain": 0.12, "upper grain": 0.155}, "percent_of_channels_reflected": {"lower grain": 69.3, "upper grain": 76.2}, "percent_that_must_reflect_for_want_of_a_channel_at_the_same_wavevector_of_this_cell": {"lower grain": 5.0, "upper grain": 26.0}, "change_in_the_resistance_on_every_other_k_point_percent": -1.2}, "LAK": {"specific_resistance_fOhm_m2": 28.8, "conductance_per_fOhm_m2": 0.02638, "perfect_crystal's_ballistic_conductance_per_fOhm_m2": {"lower grain": 0.102, "upper grain": 0.12}, "percent_of_channels_reflected": {"lower grain": 74.1, "upper grain": 78.0}, "percent_that_must_reflect_for_want_of_a_channel_at_the_same_wavevector_of_this_cell": {"lower grain": 8.0, "upper grain": 22.0}, "change_in_the_resistance_on_every_other_k_point_percent": -3.6}}, "its_range_across_methods_as_percent_of_their_mean": 38.4, "resistivity_that_one_such_boundary_across_a_line_every_10_nm_would_add_uOhm_cm": {"r²SCAN": 226, "PBEsol": 197, "LAK": 288}, "resistance_over_that_of_a_wall_that_scatters_every_electron_at_random": {"r²SCAN": 2.8, "PBEsol": 2.7, "LAK": 3.2}, "copper_by_the_same_methods": {"of": "the mean of six asymmetric high-angle grain boundaries", "specific_resistance_fOhm_m2": {"r²SCAN": 0.185, "PBEsol": 0.184, "LAK": 0.19}, "this_one's_over_that": {"r²SCAN": 120, "PBEsol": 110, "LAK": 150}}, "another_form_of_this_boundary": {"about": "In r²SCAN, the highest form on which one of the searches ended, as the relaxation's mesh ranked them.", "energy_J_m2": 2.25, "specific_resistance_fOhm_m2": 25.1}, "the_boundary": {"about": "In r²SCAN, against the perfect crystal with as many atoms. An atom is disturbed if its dozen or so nearest neighbours lie, as a root mean square, over 0.26 Å from their places on either side, where one of the wrong element counts as missing.", "repeat's_area_A2": 115.6, "excess_volume_A3_per_A2": 0.34, "disturbed_atoms_per_nm2": 41.5, "thickness_of_their_layer_A": 6.1, "change_in_pairs_within_2.92_A_per_nm2": {"Si–Si": -7.8, "Si–Mo": -17.3, "Mo–Mo": 0.9}, "shortest_distances_A": {"Si–Si": {"here": 2.31, "in_the_bulk": 2.58}, "Si–Mo": {"here": 2.27, "in_the_bulk": 2.6}, "Mo–Mo": {"here": 2.9, "in_the_bulk": 3.2}}, "roomiest_hole's_distance_to_its_atoms_A": {"here": 2.3, "in_the_bulk": 1.73}}, "structure": {"repeat_in_the_plane_A": [[9.0507, 0.0, 0.0], [0.5557, 12.7762, 0.0]], "lower_crystal": {"fills_the_heights_below_A": -0.058, "vectors_A": [[9.0507, 0.0, 0.0], [0.5557, 12.7762, 0.0], [2.8328, -5.7256, 0.3469]], "atoms_A": [["Mo", 0.0, 0.0, 0.0], ["Si", -1.136, -2.364, -0.116], ["Si", -2.252, -4.686, -0.231]]}, "atoms_between_A": [["Mo", 0.0, 0.0, 0.0], ["Si", 1.145, 2.355, 0.106], ["Si", 2.264, 4.685, 0.221], ["Mo", 3.39, 7.051, 0.352], ["Si", 4.519, 9.419, 0.474], ["Si", 5.639, 11.74, 0.583], ["Mo", 6.224, 1.322, 0.682], ["Si", 7.362, 3.682, 0.801], ["Si", 8.475, 6.009, 0.918], ["Mo", 0.553, 8.378, 1.036], ["Si", 1.693, 10.746, 1.163], ["Si", 2.257, 0.289, 1.281], ["Mo", 3.394, 2.651, 1.381], ["Si", 4.522, 5.017, 1.506], ["Si", 5.633, 7.338, 1.625], ["Mo", 6.775, 9.701, 1.757], ["Si", 7.918, 12.064, 1.858], ["Si", 8.485, 1.6, 1.962], ["Mo", 0.581, 3.964, 2.068], ["Si", 1.705, 6.34, 2.189], ["Si", 2.807, 8.665, 2.314], ["Mo", 3.943, 11.034, 2.429], ["Si", 4.532, 0.622, 2.559], ["Si", 5.65, 2.93, 2.646], ["Mo", 6.778, 5.307, 2.728], ["Si", 7.906, 7.657, 2.876], ["Si", 9.034, 9.994, 3.005], ["Mo", 1.123, 12.352, 3.115], ["Si", 1.715, 1.935, 3.259], ["Si", 2.824, 4.272, 3.36], ["Mo", 3.935, 6.63, 3.47], ["Si", 5.052, 8.992, 3.605], ["Si", 6.183, 11.351, 3.708], ["Mo", 6.797, 0.892, 3.781], ["Si", 7.94, 3.23, 3.869], ["Si", 9.103, 5.55, 3.986], ["Mo", 1.088, 7.954, 4.134], ["Si", 2.269, 10.293, 4.269], ["Si", 3.399, 12.695, 4.457], ["Mo", 3.96, 2.248, 4.514], ["Si", 5.09, 4.586, 4.598], ["Si", 6.165, 6.932, 4.724], ["Mo", 7.341, 9.275, 4.917], ["Si", 8.502, 11.656, 4.997], ["Si", 0.048, 1.177, 5.131], ["Mo", 1.17, 3.539, 5.232], ["Si", 2.241, 5.874, 5.402], ["Mo", 4.513, 10.614, 5.501], ["Si", 3.234, 8.262, 5.55], ["Mo", 7.378, 4.845, 5.661], ["Si", 6.265, 2.512, 5.722], ["Si", 5.002, 0.29, 5.793], ["Si", 8.416, 7.078, 5.823], ["Si", 0.648, 9.592, 6.092], ["Mo", 1.72, 11.918, 6.122], ["Si", 3.403, 3.872, 6.515], ["Mo", 4.529, 6.265, 6.527], ["Si", 2.338, 1.596, 6.528], ["Si", 6.657, 11.081, 6.593], ["Si", 5.487, 8.666, 6.628], ["Mo", 7.294, 0.534, 6.841], ["Si", 8.434, 2.858, 6.858], ["Mo", 1.423, 7.339, 7.253], ["Si", 5.774, 4.276, 7.324], ["Si", 7.908, 8.709, 7.478], ["Si", 0.665, 4.937, 7.614], ["Mo", 4.817, 2.063, 7.794], ["Si", 3.426, 11.012, 7.854], ["Si", 0.715, 12.484, 8.085], ["Mo", 7.415, 6.076, 8.292], ["Si", 5.17, 7.326, 8.627], ["Si", 2.828, 8.617, 8.689], ["Mo", 0.688, 9.954, 8.734], ["Si", 7.459, 11.238, 8.825], ["Si", 5.09, 12.609, 8.896], ["Mo", 2.227, 0.854, 9.01], ["Si", 0.127, 2.305, 9.083], ["Si", 6.757, 3.613, 9.302], ["Si", 2.347, 6.126, 9.306], ["Mo", 4.563, 4.961, 9.396], ["Si", 9.164, 7.528, 9.523], ["Mo", 6.855, 8.85, 9.708], ["Si", 4.635, 10.098, 9.858], ["Si", 6.256, 1.249, 10.008], ["Si", 2.195, 11.473, 10.092], ["Si", 3.895, 2.575, 10.151], ["Mo", 9.008, 12.724, 10.215], ["Mo", 1.7, 3.846, 10.394], ["Si", 8.561, 5.158, 10.397], ["Si", 6.28, 6.412, 10.618], ["Mo", 4.006, 7.777, 10.771], ["Si", 1.72, 9.037, 10.898], ["Si", 8.524, 10.348, 11.004], ["Mo", 6.235, 11.663, 11.053], ["Si", 3.428, 0.192, 11.195], ["Si", 1.173, 1.486, 11.295], ["Mo", 7.92, 2.774, 11.35], ["Si", 5.642, 4.07, 11.532], ["Si", 3.389, 5.379, 11.629], ["Mo", 1.171, 6.686, 11.774], ["Si", 7.964, 7.958, 11.886], ["Si", 5.684, 9.284, 12.025], ["Mo", 3.422, 10.582, 12.128], ["Si", 1.13, 11.89, 12.325], ["Si", 7.312, 0.442, 12.384], ["Mo", 5.097, 1.707, 12.449], ["Si", 2.846, 3.01, 12.555], ["Si", 0.595, 4.299, 12.62], ["Mo", 7.388, 5.596, 12.803], ["Si", 5.129, 6.888, 12.945], ["Si", 2.84, 8.201, 13.055], ["Mo", 0.588, 9.5, 13.188], ["Si", 7.378, 10.801, 13.298], ["Si", 5.099, 12.119, 13.377], ["Mo", 2.287, 0.63, 13.518], ["Si", 9.08, 1.936, 13.623], ["Si", 6.797, 3.238, 13.698], ["Mo", 4.547, 4.528, 13.856], ["Si", 2.287, 5.818, 13.971], ["Si", 9.075, 7.118, 14.058], ["Mo", 6.814, 8.43, 14.202], ["Si", 4.555, 9.723, 14.341], ["Si", 2.277, 11.032, 14.435], ["Mo", 9.054, 12.338, 14.564], ["Si", 6.237, 0.861, 14.678], ["Si", 3.977, 2.166, 14.747], ["Mo", 1.714, 3.454, 14.884], ["Si", 8.516, 4.749, 15.002], ["Si", 6.241, 6.053, 15.103], ["Mo", 3.981, 7.357, 15.247], ["Si", 1.72, 8.646, 15.385], ["Si", 8.495, 9.958, 15.474], ["Mo", 6.238, 11.256, 15.589], ["Si", 3.984, 12.551, 15.709], ["Si", 1.15, 1.088, 15.798], ["Mo", 7.937, 2.381, 15.923], ["Si", 5.679, 3.681, 16.052], ["Si", 3.403, 4.987, 16.148], ["Mo", 1.15, 6.281, 16.28]], "upper_crystal": {"fills_the_heights_above_A": 16.344, "vectors_A": [[-9.0507, 0.0, 0.0], [-0.5557, -12.7762, 0.0], [2.2589, 3.9009, 0.3462]], "atoms_A": [["Mo", 0.594, -6.495, 16.28], ["Si", -0.54, -5.644, 14.074], ["Si", -1.653, -4.808, 11.907]]}}, "notes_on_the_results": {"doubts": ["In r²SCAN another form, within 0.03 J/m² of this one, resists 11% more.", "In r²SCAN, PBEsol and LAK: a crystal has few channels. "]}, "run_times": ["r²SCAN relaxation of the bulk, in our DFT code (3 atoms): 53 s on 16 vCPUs (AMD EPYC).", "r²SCAN relaxation of the two strained crystals, in our DFT code (3 atoms): 33 s on one H100.", "search for the boundary's low forms, on the learned potentials PET-MAD-XS and PET-MAD, 5 runs: 6,483 to 6,563 s each on 32 vCPUs (AMD EPYC).", "anneals by molecular dynamics, and relaxations with a learned potential, and not DFT, 3 runs (264 to 276 atoms): 337 to 367 s each on one shared H100.", "r²SCAN relaxation of a form of the boundary, in our DFT code, 18 runs (264 to 276 atoms): 13 to 27 s each on one H100.", "r²SCAN single points of the grains' perfect crystals, in our DFT code (3 atoms): 7 s on one H100.", "r²SCAN single point of the bicrystal, in our DFT code, 2 runs (276 atoms): 72 to 74 s each on one H100.", "r²SCAN single points of the grains' perfect crystals, in our DFT code (3 atoms): 33 s on 16 vCPUs (AMD EPYC).", "PBEsol relaxation of the bulk, in our DFT code (3 atoms): 36 s on 16 vCPUs (AMD EPYC).", "PBEsol single point of the bicrystal, in our DFT code (276 atoms): 47 s on one H100.", "PBEsol single points of the grains' perfect crystals, in our DFT code (3 atoms): 32 s on 16 vCPUs (AMD EPYC).", "RPBE relaxation of the bulk, in our DFT code (3 atoms): 35 s on 16 vCPUs (AMD EPYC).", "RPBE single point of the bicrystal, in our DFT code (276 atoms): 44 s on one H100.", "RPBE single points of the grains' perfect crystals, in our DFT code (3 atoms): 28 s on 16 vCPUs (AMD EPYC).", "r²SCAN transmission in our DFT code, 2 runs (485 atoms): 452 to 456 s each on one H100.", "PBEsol transmission in our DFT code (485 atoms): 429 s on one H100.", "LAK transmission in our DFT code (485 atoms): 1,375 s on one H100."]}